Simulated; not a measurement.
{"formula": "LaAgBr4", "space_group": "C2/m", "property": "relaxed structure and formation energy", "method": {"name": "r²SCAN+rVV10", "program": "dft", "known_error": "On layered crystals in our tests, it missed measured formation enthalpies by 0.08 eV per atom and volumes by 1.9% on average. Its competing phases and elements may have used any of our builds. Put on one zero, their energies agreed within 0.13 meV per atom in nine of ten, but about one magnetic run in fifty ended in another state."}, "notes": ["A learned potential took the relaxation's first steps, and DFT finished it. No distortion of lower symmetry was looked for, except any that an order of spins or orbitals brings, so the crystal may be unstable against one.", "The hull is built from a list of measured and predicted phases of these elements, in the same method. Most of those were relaxed by a learned potential and then loosely by DFT, which in a few left the potential's cell as it was.", "In our tests the cohesive energies of 22 transition metals missed by 0.4 eV per atom on average, and a compound carries its elements' errors in proportion.", "A label such as Br1 counts that element's sites, in the structure's order.", "Our list of phases has no other structure of this formula, so none was compared.", "r²SCAN+rVV10 puts Cu's and Ag's filled d levels too high, so such a compound's gap is typically 1 to 2 eV too narrow, and can close."], "structure": {"cell": {"a": 14.245, "b": 4.363, "c": 6.901, "beta": 115.98}, "sites": [["Ag", "2a", 0, 0, 0], ["La", "2d", 0, 0.5, 0.5], ["Br", "4i", 0.1343, 0, 0.4698], ["Br", "4i", 0.3762, 0, 0.0364]], "relaxed_in": "r²SCAN+rVV10", "before_relaxation": {"source": "a calculated one from the Alexandria database", "space_group": "C2/m", "cell": {"a": 15.628, "b": 4.383, "c": 7.256, "beta": 115.76}, "sites": [["Ag", "2a", 0, 0, 0], ["La", "2d", 0, 0.5, 0.5], ["Br", "4i", 0.1236, 0, 0.4735], ["Br", "4i", 0.3927, 0, 0.055]]}}, "values": {"formation_energy_eV_per_atom": -1.579, "energy_above_hull_meV_per_atom": 100, "cohesive_energy_eV_per_atom": 3.8, "band_gap_eV": 2.69, "gap_is_direct": true, "least_direct_gap_eV": 2.69, "density_g_per_cm3": 4.88, "volume_Å3_per_atom": 32.13, "magnetic_order": "none", "dimensions_of_bonding": 2, "is_polar": false, "nearest_neighbours_Å": {"Ag–Br": 2.88, "La–Br": 2.9}, "neighbours": {"Ag": "6 Br (4 at 2.88 and 2 at 2.96 Å) [AgBr₆ octahedron, angles 82 to 98°]", "La": "6 Br (2 at 2.90 and 4 at 2.97 Å) [LaBr₆ octahedron, angles 85 to 95°]", "Br1": "1 Ag at 2.96 Å and 2 La at 2.97 Å", "Br2": "2 Ag at 2.88 Å and 1 La at 2.90 Å"}, "lowest_mixture_of_other_formulas": [{"formula": "LaBr3", "space_group": "P6_3/m", "share_of_atoms": 0.667, "formation_energy_eV_per_atom": -2.301, "structure_is_from": "the Materials Project"}, {"formula": "AgBr", "space_group": "Fm-3m", "share_of_atoms": 0.333, "formation_energy_eV_per_atom": -0.436, "structure_is_from": "the Materials Project"}], "energy_above_that_mixture_meV_per_atom": 100}, "notes_on_the_results": {"notes": ["Through its 6 Br, Ag shares edges with 2 Ag and 4 La. Through its 6 Br, La shares edges with 4 Ag and 2 La.", "The strongest bonds, judged by their lengths, form layers, and the shortest contact between those is Br–Br at 3.82 Å.", "The formation energy is relative to fcc Ag, double hcp La and solid Br₂.", "No moments survive from a start with parallel spins.", "The band gap is direct, at the zone-boundary point k = (1, 0, −0.5). The conduction bands are as low at the zone-boundary point k = (1, 0, 0), to within 0.01 eV. Here k is in the reciprocal axes of the conventional cell."]}, "run_times": {"relaxation_and_ground_state": ["The learned potential PET-MAD, first guess at the structure, which DFT may not use (6 atoms): 12 s on 4 vCPUs (Intel Xeon).", "r²SCAN+rVV10 single point (6 atoms, 48 k-points, spin-polarised): 10 s on 4 vCPUs (Intel Xeon).", "r²SCAN+rVV10 relaxation (6 atoms, 48 k-points, 8 steps): 17 s on 4 vCPUs (Intel Xeon).", "r²SCAN+rVV10 relaxation (6 atoms, 192 k-points, 2 steps): 9 s on 16 vCPUs (Intel Xeon).", "r²SCAN+rVV10 single point with band energies, 2 runs (6 atoms, 48 k-points): 10 s (bands at 30 k-points) and 18 s (bands at 105 k-points) on 4 vCPUs (Intel Xeon).", "Together these used 6.9 vCPU-minutes."]}}